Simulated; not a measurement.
{"formula": "Ca2Mn(AsO4)2·2H2O", "space_group": "P2_1/c", "property": "effective masses", "method": {"name": "r²SCAN+U without spin–orbit coupling or phonons, as the bare bands' conductivity masses, averaged over each edge's carriers at 300 K", "program": "The DFT code and BoltzTraP2 26.3.1"}, "notes": ["A carrier's mass is the harmonic mean over directions.", "The distance to the next band is the least at one k-point, among the states within 0.1 eV of the edge.", "The moments are held in their order, which a real crystal may have lost at 300 K. Another order, even of nearly the same energy, can halve or double a heavy mass.", "Values are capped at 50 mₑ. A heavier mass is only rough, and the interpolation's noise can make it far too light.", "These masses can depend strongly on the U, and with the same U two codes differed by a quarter in one of our tests. Real carriers in such a crystal may hop as small polarons, which are left out.", "The remaining notes are on the crystal's structure and ground state.", "In our tests on oxides of divalent Mn or Ni, the gap in r²SCAN with a U was mostly too narrow, by up to 1.8 eV.", "r²SCAN+U can choose the wrong magnetic order, or give one to a crystal that really has none."], "caution": "Some of these results are doubtful; see the notes after them.", "values": {"electron_mass_mₑ": 0.47, "electron_masses_by_direction_mₑ": {"at 11° from [101]": 0.46, "at 9° from [10−1]": 0.48, "along b": 0.49}, "electron_density_of_states_mass_mₑ": 0.47, "effective_density_of_conduction_states_at_300_K_per_cm3": 8.1e+18, "distance_to_the_next_conduction_band_of_its_spin_eV": 0.74, "hole_mass_mₑ": "over 50", "hole_masses_by_direction_mₑ": {"along b": 46, "at 2° from a": "over 50", "at 2° from the normal to the ab plane": "over 50"}, "hole_density_of_states_mass_mₑ": 20, "effective_density_of_valence_states_at_300_K_per_cm3": 2.2e+21, "distance_to_the_next_valence_band_of_its_spin_eV": 0.0}, "structure": {"cell": {"a": 5.887, "b": 12.954, "c": 5.689, "beta": 108.2}, "sites": [["Ca", "4e", 0.4314, 0.1187, 0.7536], ["Mn", "2a", 0, 0, 0], ["H", "4e", 0.1067, 0.2111, 0.994], ["H", "4e", 0.3141, 0.1564, 0.1928], ["As", "4e", 0.2241, 0.622, 0.0746], ["O", "4e", 0.0492, 0.1731, 0.4988], ["O", "4e", 0.1963, 0.1435, 0.0283], ["O", "4e", 0.2461, 0.5357, 0.8563], ["O", "4e", 0.2905, 0.5559, 0.3468], ["O", "4e", 0.4446, 0.7075, 0.0801]], "relaxed_in": "r²SCAN+U (U = 1.7 eV on Mn)", "starting_structure": "a calculated one from the Materials Project"}, "ground_state": {"method": "r²SCAN+U", "program": "dft", "energy_above_hull_meV_per_atom": 0, "magnetic_order": "antiferromagnetic"}, "notes_on_the_results": {"notes": ["Holes: 46.3 mₑ along b, 62 at 2° from a and 440 at 2° from the normal to the ab plane, with a harmonic mean of 75. Their density-of-states mass, with all bands and valleys, is 19.6 mₑ. At the edge's own wavevector, the next band of its spin lies 0.04 eV lower. Among the states within 0.1 eV of the edge, that vertical distance falls to zero.", "The magnetic cell is twice as large as the crystal's primitive cell. That folds the bands, so the next band can be the same one, brought from another wavevector."], "on_the_method": {"known_error": "We have no test on magnets or on bands as narrow as its holes', whose masses depend strongly on the functional and the U, and whose real carriers often hop as small polarons."}}, "run_times": {"this_property": ["r²SCAN+U single point with band energies, 9 runs (76 atoms, 63 k-points, spin-polarised): from 99 s (bands at 1 k-point) to 13 min (bands at 160 k-points) on 16 vCPUs (AMD EPYC), summing to 66 min.", "BoltzTraP2, band interpolation and Boltzmann transport (76 atoms, 12 bands, 288 irreducible k-points): 9 s on 4 vCPUs (Intel Xeon).", "Together these used 18 vCPU-hours."]}}